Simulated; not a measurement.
{"formula": "Y2CuInS4", "space_group": "Cmcm", "property": "orbital make-up of the electronic states", "method": {"name": "r²SCAN, with Löwdin's projections of the states", "program": "our DFT code", "known_error": "In our tests on 61 crystals, our DFT code and VASP agreed within 0.05 eV on a centre and 1 point on a share nine times in ten, but another choice of orbitals often changes a share by 10 to 60% of itself, and typically moves a centre by 0.1 eV, or by 0.3 for an early metal's d and 0.7 for a metal's p."}, "notes": ["Our DFT code projects the states on free atoms' orbitals, made orthogonal by Löwdin's method, and our own script averages over energy, so counts and shares are approximate.", "A shell's centre is the mean energy of the middle 80% of its filled states, over all its element's atoms, and its marks are the means around their 10% and 90% points. Its count includes its share of the bonds, so a formally empty shell has one too.", "Energies are from the valence-band top, and states are counted down to −12 eV, or −17 for Y 4d, In 5s, In 5p and S 3p. A shell may have gaps between its marks, so its centre is a mean and needn't be a level. Weight in a distant band can pull a mark far out, and the centre too.", "The shares of the highest filled and the lowest empty state are means over any states that are degenerate with them. Those within 0.3 eV can differ, since a flatter band nearby can outweigh that state.", "The rest of the states lies in shells that aren't named, such as most elements' outer s, or in no orbital, as between the atoms. Most metals' empty p shells aren't projected on, so their neighbours' counts and shares take in part of that weight.", "The d shell of Y is wide enough to take in part of the neighbours' states, so its weight in the filled states can be too high.", "These states are calculated without spin–orbit coupling, which would split In 5p.", "The remaining notes are on the crystal's structure and ground state.", "r²SCAN puts Cu's and Ag's filled d levels too high, so such a compound's gap is typically 0.6 to 1.1 eV too narrow, and can close."], "values": {"filled_shells": {"Y 4d": {"electrons_per_atom": 1.8, "centre_eV": null, "lower_mark_eV": null, "upper_mark_eV": -1.6}, "Cu 3d": {"electrons_per_atom": 9.7, "centre_eV": -2.29, "lower_mark_eV": -4.1, "upper_mark_eV": -1.1}, "In 5s": {"electrons_per_atom": 1.9, "centre_eV": -3.02, "lower_mark_eV": -5.8, "upper_mark_eV": -0.8}, "In 5p": {"electrons_per_atom": 0.9, "centre_eV": null, "lower_mark_eV": null, "upper_mark_eV": -2.0}, "S 3p": {"electrons_per_atom": 4.8, "centre_eV": -3.46, "lower_mark_eV": -5.1, "upper_mark_eV": -1.4}}, "shares_within_0.3_eV_of_the_valence_band_top_percent": {"S 3p": 46, "Cu 3d": 24, "In 5s": 17, "Y 4d": 5, "In 5p": 1, "the rest": 6}, "shares_within_0.3_eV_of_the_conduction_band_bottom_percent": {"Y 4d": 77, "S 3p": 11, "In 5p": 2, "Cu 3d": 1, "In 5s": 1, "the rest": 7}, "shares_of_the_highest_filled_state_percent": {"S 3p": 48, "Cu 3d": 22, "In 5s": 20, "Y 4d": 4, "the rest": 5}, "shares_of_the_lowest_empty_state_percent": {"Y 4d": 80, "S 3p": 7, "In 5p": 6, "Cu 3d": 1, "the rest": 7}}, "structure": {"cell": {"a": 3.938, "b": 13.496, "c": 13.704}, "sites": [["Y", "8f", 0, 0.3655, 0.0621], ["Cu", "4c", 0, 0.8344, 0.25], ["In", "4c", 0, 0.1043, 0.25], ["S", "4a", 0, 0, 0], ["S", "4c", 0, 0.4297, 0.25], ["S", "8f", 0, 0.2631, 0.6112]], "relaxed_in": "r²SCAN", "starting_structure": "a calculated one from the Alexandria database"}, "ground_state": {"method": "r²SCAN", "program": "our DFT code", "energy_above_hull_meV_per_atom": 50, "magnetic_order": "none"}, "notes_on_the_results": {"notes": ["Part of Y 4d lies far down, among the s bands, which pull its lower mark down to −12.5 eV, and can pull its centre too, which comes out at −4.45 eV, so neither is given as a value.", "Part of In 5p lies far down, among the s bands, which pull its lower mark down to −13.3 eV, and can pull its centre too, which comes out at −5.44 eV, so neither is given as a value."]}, "run_times": {"this_property": ["Our DFT code, r²SCAN single point with density of states (16 atoms, 192 k-points, 900-point k-mesh for the density of states): 43 s on 16 vCPUs (AMD EPYC)."]}}